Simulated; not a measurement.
{"formula": "IrPdGe2", "space_group": "P2_1/m", "property": "electric field gradients and quadrupole couplings", "method": {"name": "r²SCAN", "program": "our DFT code", "known_error": "These runs use's own PAW data, which differ from the ground state's."}, "notes": ["The gradients are for atoms at rest. Vzz is the tensor's principal value of largest size. A coupling is the size of eQVzz/h, for the isotope's tabulated quadrupole moment Q (Stone, IAEA, INDC(NDS)-0833, 2021). A site's number counts its element's sites in the structure's order.", "Spin–orbit coupling is left out, which can move the gradients at and beside Ir. In our tests it moved some heavy elements' by next to nothing, and Bi's in Bi₂Se₃ by over half."], "caution": "Some of these results are doubtful; see the notes after them.", "structure": {"cell": {"a": 5.572, "b": 3.657, "c": 6.242, "beta": 90.4}, "sites": [["Ir", "2e", 0.0016, 0.25, 0.3001], ["Pd", "2e", 0.5027, 0.25, 0.2], ["Ge", "2e", 0.1745, 0.25, 0.9192], ["Ge", "2e", 0.7045, 0.25, 0.5856]], "relaxed_in": "r²SCAN", "starting_structure": "a calculated one from the Open Quantum Materials Database"}, "values": {"sites": {"Ir": {"Vzz_1e21_V_per_m2": 11.5, "asymmetry": 0.92, "Vzz_axis": "along b", "isotope": "191Ir", "quadrupole_coupling_size_MHz": 227, "highest_NQR_line_MHz": 128}, "Pd": {"Vzz_1e21_V_per_m2": -4.91, "asymmetry": 0.85, "isotope": "105Pd", "quadrupole_coupling_size_MHz": 78.4, "highest_NQR_line_MHz": 21.2}, "Ge1": {"Vzz_1e21_V_per_m2": 7.66, "asymmetry": 0.84, "isotope": "73Ge", "quadrupole_coupling_size_MHz": 36.3, "highest_NQR_line_MHz": 5.69}, "Ge2": {"Vzz_1e21_V_per_m2": -7.32, "asymmetry": 0.92, "isotope": "73Ge", "quadrupole_coupling_size_MHz": 34.7, "highest_NQR_line_MHz": 5.37}}}, "ground_state": {"method": "r²SCAN", "program": "our DFT code", "energy_above_hull_meV_per_atom": 0, "magnetic_order": "none"}, "notes_on_the_results": {"notes": ["By Löwdin's projections in our DFT code, Ir's d orbitals hold 8.10 electrons, and dxy + dx²−y² − (dxz + dyz)/2 − dz² is −0.07, with z along the axis of Vzz. These counts move charge from anions to cations, so they compare only between sites with like neighbours, and to about 0.03 electron. A positive imbalance makes Vzz more positive, but uneven p orbitals, which aren't counted, often outweigh it.", "The gradient at Pd is what is left of large parts that cancel. In our repeats of gradients over 0.3 × 10²¹ V/m² that passed our other checks, our DFT code's and VASP's sizes differed by over a quarter at 3 of 36 sites of Pd.", "The gradient at Ir is less sure than the known error says.", "At Pd, Ge1 and Ge2, a coarser mesh of k-points may change the gradient by up to a quarter, or by 0.04 × 10²¹ V/m² where it is small.", "Where the asymmetry is near 1, Vzz's sign and axis say little.", "The remaining notes are on the crystal's structure and ground state.", "Learned potentials relaxed some other structures of this formula and put them higher, and DFT didn't calculate them, so one may still be lower."]}, "run_times": {"this_property": ["Our DFT code, r²SCAN single point with electric field gradients (8 atoms, 3,080 k-points): 82 s on 16 vCPUs (Intel Xeon).", "Our DFT code, r²SCAN single point with electric field gradients on a coarser k-mesh as a check (8 atoms, 1,456 k-points): 92 s on 4 vCPUs (Intel Xeon).", "Our DFT code, r²SCAN single point (8 atoms, 700 k-points): 14 s on 16 vCPUs (AMD EPYC).", "Together these used 32 vCPU-minutes."]}}